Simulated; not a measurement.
{"formula": "Rb2Mg2InCl7", "space_group": "I4/mmm", "property": "refractive index and optical absorption", "method": {"name": "r²SCAN+rVV10 by independent particles, moved to HSE06's gap, without excitons, local fields, phonons or spin–orbit coupling", "program": "dft", "known_error": "In our tests on 54 crystals with direct gaps over 1.2 eV, it missed the refractive index measured below the gap by 3% on average, while Abbe numbers were about a quarter too high, and absorption near the edge was often only half the measured."}, "notes": ["The onsets rest on HSE06's gap, which is too narrow in such halides, and leave out excitons, which lower a real edge and so take back part of that error. In our tests on five, that gap lay from 1.5 eV under the measured edge of absorption to 0.3 above it.", "Coordinates of k are in the reciprocal axes of the conventional cell.", "The remaining notes are on the crystal's structure and ground state.", "The gap of a halide in r²SCAN+rVV10 is typically 25 to 35% too narrow, by our tests."], "structure": {"cell": {"a": 4.949, "c": 25.885}, "sites": [["Rb", "4e", 0, 0, 0.1822], ["Mg", "4e", 0, 0, 0.4029], ["In", "2a", 0, 0, 0], ["Cl", "2b", 0, 0, 0.5], ["Cl", "4e", 0, 0, 0.3074], ["Cl", "8g", 0, 0.5, 0.0938]], "relaxed_in": "r²SCAN+rVV10", "starting_structure": "a calculated one from the Alexandria database"}, "values": {"refractive_index_at_long_wavelengths": 1.76, "electronic_permittivity": 3.11, "refractive_index_at_589_nm": 1.8, "birefringence_at_long_wavelengths": 0.003, "birefringence_at_589_nm": 0.004, "abbe_number": 31, "onset_of_direct_absorption_at_1_per_μm_eV": 5.13, "onset_above_band_gap_eV": 0.11, "onset_of_direct_absorption_at_10_per_μm_eV": 5.35, "direct_absorption_at_589_nm_per_μm": 0, "efficiency_of_an_ideal_solar_cell_0.5_μm_thick_by_direct_absorption_percent": 0.0}, "ground_state": {"method": "r²SCAN+rVV10", "program": "dft", "energy_above_hull_meV_per_atom": 25, "magnetic_order": "none"}, "notes_on_the_results": {"notes": ["Every transition is moved up by 0.58 eV, which makes the least direct gap 5.13 eV, as in HSE06. The band gap in HSE06 is 5.01 eV, and without phonons nothing is absorbed between the two.", "The transition across r²SCAN+rVV10's least direct gap, at the zone-boundary point k = (0.5, 0, 0.5), is allowed: its Kane energy 2|p|²/m is 2.83 eV, as a mean over polarisations (4.2 across c and 0.00 along c).", "Some polarisation reaches 1 per μm at 5.13 eV, and at 5.51 eV all of them do, a spread of 0.38 eV. By axis, it is first reached at 5.13 eV across c and 5.51 eV along c.", "Up to 12 eV, the mean ε₂, smoothed by 0.1 eV, has peaks of 3.6 at 5.8 eV, 3.1 at 6.6 eV, 2.4 at 8.5 eV and 4.6 at 10.4 eV."]}, "run_times": {"this_property": ["HSE06 single point with band energies (12 atoms, 25 k-points, bands at 3 k-points): 7 s on 16 vCPUs (AMD EPYC).", "r²SCAN+rVV10 single point with independent-particle optics (12 atoms, 64 k-points, 108 bands, k·p interpolation between the k-points): 40 s on 4 vCPUs (Intel Xeon).", "r²SCAN+rVV10 single point with independent-particle optics (12 atoms, 64 k-points, 1 k-point for the optics, 33 empty bands): 35 s on 4 vCPUs (Intel Xeon).", "Together these used 6.9 vCPU-minutes."]}}